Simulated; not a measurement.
{"formula": "Cu6Zn8Al", "space_group": "R-3", "property": "relaxed structure and formation energy", "method": {"name": "r²SCAN", "program": "dft", "known_error": "On alloys and other crystals with few anions or none in our tests, it missed measured formation enthalpies by 0.05 eV per atom and volumes by 1.5% on average. Its competing phases and elements may have used any of our builds. Put on one zero, their energies agreed within 0.13 meV per atom in nine of ten, but about one magnetic run in fifty ended in another state."}, "notes": ["A learned potential took the relaxation's first steps, and DFT finished it. No distortion of lower symmetry was looked for, except any that an order of spins or orbitals brings, so the crystal may be unstable against one.", "The hull is built from a list of measured and predicted phases of these elements, in the same method. Most of those were relaxed by a learned potential and then loosely by DFT, which in a few left the potential's cell as it was.", "In our tests the cohesive energies of 22 transition metals missed by 0.4 eV per atom on average, and a compound carries its elements' errors in proportion.", "The states at the Fermi level are averaged over about 0.1 eV.", "A label such as Zn1 counts that element's sites, in the structure's order.", "The formation energy is relative to fcc Cu, hcp Zn and fcc Al.", "Our list of phases has no other structure of this formula, so none was compared."], "values": {"formation_energy_eV_per_atom": -0.066, "energy_above_hull_meV_per_atom": 75, "cohesive_energy_eV_per_atom": 2.65, "band_gap_eV": 0.0, "states_at_fermi_level_per_eV_per_atom": 0.32, "unenhanced_sommerfeld_coefficient_mJ_per_K2_per_mol_of_atoms": 0.75, "density_g_per_cm3": 7.28, "volume_Å3_per_atom": 14.16, "magnetic_order": "none", "dimensions_of_bonding": 3, "is_polar": false, "nearest_neighbours_Å": {"Cu–Zn": 2.44, "Cu–Al": 2.45}, "neighbours": {"Cu": "7 Zn at 2.44 to 2.62 Å, 1 Al at 2.45 Å and 3 Cu (1 at 2.70 and 2 at 2.71 Å)", "Zn1": "6 Cu at 2.44 Å and 6 Zn (3 at 2.95 and 3 at 2.99 Å)", "Zn2": "5 Cu at 2.46 to 2.62 Å, 5 Zn at 2.69 to 2.99 Å and 1 Al at 2.96 Å", "Al": "6 Cu at 2.45 Å and 6 Zn at 2.96 Å"}, "lowest_mixture_of_other_formulas": [{"formula": "Cu5Zn8", "space_group": "I-43m", "share_of_atoms": 0.867, "formation_energy_eV_per_atom": -0.126, "structure_is_from": "the Materials Project"}, {"formula": "CuAl", "space_group": "C2/m", "share_of_atoms": 0.133, "formation_energy_eV_per_atom": -0.238, "structure_is_from": "the Materials Project"}], "energy_above_that_mixture_meV_per_atom": 75}, "structure": {"cell": {"a": 7.037, "c": 14.854}, "sites": [["Cu", "18f", 0, 0.3319, 0.3789], ["Zn", "6c", 0, 0, 0.3306], ["Zn", "18f", 0.0006, 0.6656, 0.7886], ["Al", "3a", 0, 0, 0]], "relaxed_in": "r²SCAN", "before_relaxation": {"source": "a calculated one from the Alexandria database", "space_group": "R-3", "cell": {"a": 7.127, "c": 15.147}, "sites": [["Cu", "18f", 0.0012, 0.3359, 0.3789], ["Zn", "6c", 0, 0, 0.3381], ["Zn", "18f", 0.0011, 0.665, 0.7886], ["Al", "3a", 0, 0, 0]]}}, "notes_on_the_results": {"notes": ["No lower state came from starting with parallel spins."]}, "run_times": {"relaxation_and_ground_state": ["The learned potential PET-MAD, first guess at the structure, which DFT may not use (15 atoms): 17 s on 4 vCPUs (Intel Xeon).", "r²SCAN single point, 2 runs (15 atoms): 17 s (162 k-points, light settings) and 18 s (50 k-points, spin-polarised) on 4 vCPUs (Intel Xeon).", "r²SCAN single point, 3 runs (15 atoms): from 11 s to 15 s (both of those: 162 k-points, spin-polarised, light settings) on 16 vCPUs, summing to 38 s.", "r²SCAN relaxation, 2 runs (15 atoms): 11 s (484 k-points, 4 steps) and 19 s (162 k-points, 7 steps) on 16 vCPUs.", "r²SCAN single point with band energies (15 atoms, 6×6×6 k-mesh, bands at 172 k-points): 14 s on 16 vCPUs (AMD EPYC).", "Together these used 25 vCPU-minutes."]}}